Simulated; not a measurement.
{"molecule": "Mo(CF3)Cl5", "what": "The cross section and rate for the ionisation of pentachloro(trifluoromethyl)molybdenum by electrons, with its polarisability, in the gas", "formula": "CCl5F3Mo", "ligands": {"CF3": "trifluoromethyl"}, "about": "Each species is calculated as one molecule in vacuum, in its lowest form found. Molecules are chosen to fill series, and some have never been made.", "series": ["The ions of MoCl5X, in the gas"], "method": {"structure": "The lowest form found of the neutral, a singlet, from starts that the learned potential OrbMol-v2 proposed. It was relaxed in ωB97X-D3(BJ), in PySCF.", "cross_section": "The binary-encounter-Bethe (BEB) model of Kim and Rudd (Phys. Rev. A 50, 3954), a formula with no fitted constant, on the binding and kinetic energies of Hartree–Fock orbitals from PySCF 2.15.1. Those are in def2-TZVP. The level with the largest share (88%) of the orbital that ωB97X-D3(BJ)'s ion lacks is moved to ωB97M-V's vertical ionisation energy, as is any that lies above that, and the others keep Hartree–Fock's energies, which are often too deep. The rates depend strongly on those levels, so they're rougher than the peak. It's the total over all the ions that a collision gives, but leaves out excitation followed by autoionisation. Orbitals of like energies are listed together. Atoms beyond Ne have that basis uncontracted, and SBKJC core potentials, after Huo and Kim (Chem. Phys. Lett. 319, 576). Ionisation from those cores is left out.", "on_G₀W₀'s_levels": "The same sum, on ωB97X-D3(BJ)'s orbitals in that basis, with their binding energies from PySCF's G₀W₀ (density-fitted, by analytic continuation), and with no level moved. Each estimates a band of the photoelectron spectrum, without spin–orbit coupling, though beyond about 20 eV a real band often breaks up into satellites. Levels that DFT puts deeper than 40 eV only keep DFT's energies, and are marked so. A level's make-up is Löwdin's, in the free atoms' orbitals.", "dipole_and_polarisability": "ωB97M-V without its VV10 term, in PySCF, with all electrons in x2c-TZVPPall and diffuse functions. The polarisability is the electronic part alone, from the dipole in small static fields."}, "checks_against_measurements": ["On 1 measured peak cross section of a transition metal's compound, BEB on Hartree–Fock's levels is off by 0.30 Å² (2.0%), but that is too few to judge. BEB on G₀W₀'s levels is off by 9.7%.", "The rates, and the cross sections away from the peak, aren't checked.", "On 23 measured first photoelectron bands of transition metals' compounds (mostly closed shells), G₀W₀ is off by a mean of 0.25 eV (2.6%) and at most 0.7 eV, which passes the limit of 5% that was set beforehand. Their deeper levels aren't checked.", "On 16 measured polarisabilities (of hydrides, halides, three metallocenes and OsO4), ωB97M-V is off by a mean of 0.31 Å³ (3.6%), which passes the limit of 6% that was set beforehand, as do its trends. It had no case like this one, so this counts as unchecked."], "vertical_ionisation_energy_eV": {"ωB97M-V": 10.39, "PBE0-D3(BJ)": 10.1, "r²SCAN-D4": 9.85, "B2GP-PLYP-D3(BJ)": 10.3}, "Hartree–Fock_orbitals_[binding_eV,kinetic_eV,electrons]": [[11.7, 32.6, 2, "moved to the ionisation energy"], [12.3, 26.2, 2], [12.5, 33.2, 2], [12.7, 24.8, 2], [13.1, 27.4, 4], [13.2, 25.6, 2], [14.3, 28.7, 2], [14.7, 28.7, 2], [14.8, 25.6, 2], [15.8, 28.4, 4], [16.1, 25.6, 2], [16.4, 33.9, 4], [17.4, 32.0, 2], [18.8, 94.3, 2], [19.2, 89.0, 4], [20.4, 84.3, 4], [23.0, 65.8, 2], [23.5, 74.8, 4], [27.2, 80.6, 2], [29.7, 16.3, 4], [30.5, 16.5, 4], [31.3, 15.0, 2], [45.6, 105.2, 4], [48.1, 91.7, 2], [57.2, 50.8, 6], [88.9, 33.5, 2], [314.5, 436.6, 2], [717.8, 1013.4, 6]], "BEB_cross_section_Å²": {"12 eV": 0.195, "15 eV": 1.68, "20 eV": 6.11, "30 eV": 13.2, "50 eV": 19.8, "70 eV": 21.6, "100 eV": 21.6, "200 eV": 17.8, "500 eV": 10.8, "1000 eV": 6.64}, "its_peak": {"eV": 83, "Å²": 21.9}, "BEB_rate_coefficient_for_Maxwellian_electrons_m³_per_s": {"kT = 2 eV": {"value": 2.5e-16, "with_the_methods'_highest_and_lowest_ionisation_energies": [2.5e-16, 2.8e-16]}, "kT = 3 eV": {"value": 2.6e-15, "with_the_methods'_highest_and_lowest_ionisation_energies": [2.6e-15, 2.8e-15]}, "kT = 5 eV": {"value": 2.1e-14, "with_the_methods'_highest_and_lowest_ionisation_energies": [2.1e-14, 2.2e-14]}, "kT = 10 eV": {"value": 1.3e-13, "with_the_methods'_highest_and_lowest_ionisation_energies": [1.3e-13, 1.3e-13]}}, "on_G₀W₀'s_levels": {"G₀W₀_levels_[binding_eV,kinetic_eV,electrons,make-up]": [[10.5, 34.6, 2, "83% Cl 3p"], [11.1, 27.0, 2, "99% Cl 3p"], [11.3, 38.1, 2, "74% Cl 3p"], [11.5, 25.2, 2, "98% Cl 3p"], [11.8, 27.5, 4, "94% Cl 3p"], [12.0, 26.9, 2, "98% Cl 3p"], [12.8, 34.2, 2, "83% Cl 3p"], [13.3, 28.0, 4, "92% Cl 3p"], [14.2, 43.9, 2, "51% Cl 3p, 26% Mo 4d"], [14.3, 37.0, 2, "59% Cl 3p, 20% Mo 4d"], [14.4, 32.0, 4, "68% Cl 3p, 22% Mo 4d"], [14.6, 43.9, 2, "49% Cl 3p, 26% Mo 4d"], [15.3, 32.5, 2, "62% Cl 3p, 28% Mo 4d"], [15.6, 79.7, 2, "77% F 2p"], [16.4, 79.5, 4, "82% F 2p"], [17.3, 83.0, 4, "96% F 2p"], [19.7, 60.1, 2, "59% F 2p, 27% C 2p"], [20.7, 76.8, 4, "73% F 2p"], [23.7, 84.3, 2, "57% F 2p, 21% F 2s"], [24.5, 16.3, 2, "94% Cl 3s"], [25.0, 16.4, 2, "88% Cl 3s"], [25.5, 16.5, 4, "92% Cl 3s"], [26.1, 15.1, 2, "79% Cl 3s"], [38.5, 105.6, 4, "82% F 2s"], [40.5, 90.2, 2, "68% F 2s, 20% C 2s", "DFT's"], [50.3, 50.5, 6, "98% Mo 4p", "DFT's"], [77.6, 33.5, 2, "97% Mo 4s", "DFT's"], [287.4, 436.0, 2, "100% C 1s", "DFT's"], [675.7, 1012.8, 6, "100% F 1s", "DFT's"]], "BEB_cross_section_Å²": {"12 eV": 0.412, "15 eV": 3.1, "20 eV": 8.85, "30 eV": 17.2, "50 eV": 24.3, "70 eV": 26.1, "100 eV": 25.8, "200 eV": 20.9, "500 eV": 12.5, "1000 eV": 7.66}, "its_peak": {"eV": 78, "Å²": 26.3}, "BEB_rate_coefficient_for_Maxwellian_electrons_m³_per_s": {"kT = 2 eV": 4.3e-16, "kT = 3 eV": 4.2e-15, "kT = 5 eV": 3.1e-14, "kT = 10 eV": 1.7e-13}, "agreement": "Its first level, at 10.51 eV, is 1% above ωB97M-V's vertical ionisation energy. Its peak is 20% above that on Hartree–Fock's levels, and its rate at kT = 3 eV is 59% above theirs."}, "in_ωB97M-V": {"dipole_moment_D": 0.77, "mean_polarisability_Å³": 21.4}, "atoms_in_ωB97X-D3(BJ)_Å": "Mo 0.000 0.000 0.000; F 0.383 -1.127 2.845; C 0.720 -0.094 2.097; F -0.058 0.974 2.447; F 1.980 0.196 2.358; Cl 1.518 -1.785 0.164; Cl -1.689 -1.104 0.941; Cl 0.004 -0.766 -2.100; Cl -1.508 1.602 -0.578; Cl 1.561 1.586 -0.052", "run_times": ["ωB97X-D3(BJ) relaxations of a neutral species, with its vibrations, and its single points in four functionals and with spin–orbit coupling, and its ions at that structure, its Hartree–Fock orbitals and its dipole in small fields, in PySCF (10 atoms): 1,928 s on 8 vCPUs (Intel Xeon).", "ωB97X-D3(BJ) single points of a neutral and its cation, with the neutral's Hartree–Fock orbitals and G0W0 levels, in PySCF (10 atoms): 554 s on 8 vCPUs (AMD EPYC)."]}